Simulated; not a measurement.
{"series": "A free film of a compound in the phase polar orthorhombic (Pca2₁) with (101) faces, 8 layers of cations thick, at its crystal's own lattice, with 2 × (O replaced by 2 F) on each face of the cell", "what_changes": "the compound", "about": "These values are gathered from the members' own records, and the series may have further members that aren't given here. A pair of members is compared in the methods that have both. The methods disagree on it if two put it in opposite orders, each by more than any stated margin, and it's otherwise too close to tell if one is within that margin. Signs are counted likewise. A percentage is null where the mean size is within the margin. Agreement between methods doesn't show that they're right.", "quantities": [{"quantity": "the film's energy over the compound's usual crystal, against free HF and H2O at 0 K, in meV per cation", "methods_and_checks": ["Single points, in VASP unless another code is named, on r²SCAN+rVV10 structures that the learned potential PET-MAD searched, at 0 K with static nuclei. One-shot HSE06 is HSE06's energy and levels on r²SCAN+rVV10's orbitals, without self-consistency. It hasn't been checked against measurements. A search with twice the effort, from another seed, found a lower form, by over 0.02 J/m², in 3 of 34 films with an ending or moved ions that keep their phase. The largest gain was 0.09 J/m², or 8% of their mean surface energy. The records give the forms so found, but a film with no such start may have missed as much."], "members": [{"member": "HfO2", "note": "A film that we count as having left this phase is 0.24 J/m² lower in r²SCAN+rVV10. Its faces have over 11 μC/cm² of uncancelled charge. Any faces with which it leaves its phase are passed over, so its faces needn't be those that it has at other thicknesses. The bare film that its change counts from is only metastable, 0.27 J/m² over one that has left the phase, in r²SCAN+rVV10.", "r²SCAN+rVV10": 26.4, "r²SCAN": -19.2, "PBEsol": 9.6, "LDA": 9.3, "one-shot HSE06": -11.0}, {"member": "ZrO2", "note": "A film that we count as having left this phase is 0.26 J/m² lower in r²SCAN+rVV10. Its faces have over 11 μC/cm² of uncancelled charge. Any faces with which it leaves its phase are passed over, so its faces needn't be those that it has at other thicknesses. The bare film that its change counts from is only metastable, 0.24 J/m² over one that has left the phase, in r²SCAN+rVV10.", "r²SCAN+rVV10": 0.5, "r²SCAN": -39.2, "PBEsol": -7.1, "LDA": -19.7, "one-shot HSE06": -18.3}, {"member": "Hf0.5Zr0.5O2", "note": "A film that we count as having left this phase is 0.17 J/m² lower in r²SCAN+rVV10. Its faces have over 11 μC/cm² of uncancelled charge. Any faces with which it leaves its phase are passed over, so its faces needn't be those that it has at other thicknesses. The bare film that its change counts from is only metastable, 0.21 J/m² over one that has left the phase, in r²SCAN+rVV10.", "r²SCAN+rVV10": -10.5, "r²SCAN": -53.2, "PBEsol": -23.9, "LDA": -28.7, "one-shot HSE06": -42.4}], "agreement": {"margin": 3.0, "all methods": {"on_each_member's_sign": {"agree": 1, "disagree": 1, "too_close_to_tell": 1}, "on_each_pair's_order": {"agree": 3, "disagree": 0}}, "r²SCAN against r²SCAN+rVV10": {"on_each_member's_sign": {"agree": 1, "disagree": 1, "too_close_to_tell": 1}, "on_each_pair's_order": {"agree": 3, "disagree": 0}, "mean_difference": -42.7, "mean_absolute_difference_as_percent_of_the_mean_size": 342.2, "mean_absolute_difference_in_changes_between_members_as_percent_of_their_mean_size": 16.0}, "PBEsol against r²SCAN+rVV10": {"on_each_member's_sign": {"agree": 2, "disagree": 0, "too_close_to_tell": 1}, "on_each_pair's_order": {"agree": 3, "disagree": 0}, "mean_difference": -12.6, "mean_absolute_difference_as_percent_of_the_mean_size": 101.1, "mean_absolute_difference_in_changes_between_members_as_percent_of_their_mean_size": 24.9}, "LDA against r²SCAN+rVV10": {"on_each_member's_sign": {"agree": 2, "disagree": 0, "too_close_to_tell": 1}, "on_each_pair's_order": {"agree": 3, "disagree": 0}, "mean_difference": -18.5, "mean_absolute_difference_as_percent_of_the_mean_size": 148.4, "mean_absolute_difference_in_changes_between_members_as_percent_of_their_mean_size": 8.4}, "one-shot HSE06 against r²SCAN+rVV10": {"on_each_member's_sign": {"agree": 1, "disagree": 1, "too_close_to_tell": 1}, "on_each_pair's_order": {"agree": 3, "disagree": 0}, "mean_difference": -29.4, "mean_absolute_difference_as_percent_of_the_mean_size": 235.6, "mean_absolute_difference_in_changes_between_members_as_percent_of_their_mean_size": 50.4}}}, {"quantity": "the film's gap, in eV", "methods_and_checks": ["Single points, in VASP unless another code is named, on r²SCAN+rVV10 structures that the learned potential PET-MAD searched, at 0 K with static nuclei. One-shot HSE06 is HSE06's energy and levels on r²SCAN+rVV10's orbitals, without self-consistency. The crystals' ionisation energies in HSE06, one-shot or self-consistent, against 9 from photoemission on oxides and GaN: 7% off on average (our mark is 10%), and 3 are too large in size; the changes between them are 71% off (mark 50%), and 24 of 27 go the right way. This missed our marks. A search with twice the effort, from another seed, found a lower form, by over 0.02 J/m², in 3 of 34 films with an ending or moved ions that keep their phase. The largest gain was 0.09 J/m², or 8% of their mean surface energy. The records give the forms so found, but a film with no such start may have missed as much. One-shot gaps are wider than self-consistent ones by 10% in TiO2, 32% in CeO2, and within 5% of them in our other compounds that had both."], "members": [{"member": "HfO2", "note": "A film that we count as having left this phase is 0.24 J/m² lower in r²SCAN+rVV10. Its faces have over 11 μC/cm² of uncancelled charge. Any faces with which it leaves its phase are passed over, so its faces needn't be those that it has at other thicknesses. The bare film that its change counts from is only metastable, 0.27 J/m² over one that has left the phase, in r²SCAN+rVV10.", "r²SCAN+rVV10": 3.96, "one-shot HSE06": 5.21}, {"member": "ZrO2", "note": "A film that we count as having left this phase is 0.26 J/m² lower in r²SCAN+rVV10. Its faces have over 11 μC/cm² of uncancelled charge. Any faces with which it leaves its phase are passed over, so its faces needn't be those that it has at other thicknesses. The bare film that its change counts from is only metastable, 0.24 J/m² over one that has left the phase, in r²SCAN+rVV10.", "r²SCAN+rVV10": 3.48, "one-shot HSE06": 4.75}, {"member": "Hf0.5Zr0.5O2", "note": "A film that we count as having left this phase is 0.17 J/m² lower in r²SCAN+rVV10. Its faces have over 11 μC/cm² of uncancelled charge. Any faces with which it leaves its phase are passed over, so its faces needn't be those that it has at other thicknesses. The bare film that its change counts from is only metastable, 0.21 J/m² over one that has left the phase, in r²SCAN+rVV10.", "r²SCAN+rVV10": 4.08, "one-shot HSE06": 5.33}], "agreement": {"margin": 0.05, "one-shot HSE06 against r²SCAN+rVV10": {"on_each_member's_sign": {"agree": 3, "disagree": 0}, "on_each_pair's_order": {"agree": 3, "disagree": 0}, "mean_difference": 1.26, "mean_absolute_difference_as_percent_of_the_mean_size": 32.7, "mean_absolute_difference_in_changes_between_members_as_percent_of_their_mean_size": 3.3}}}, {"quantity": "the energy of the change from the bare film, against free HF and H2O at 0 K, in eV for each (O replaced by 2 F)", "methods_and_checks": ["Single points, in VASP unless another code is named, on r²SCAN+rVV10 structures that the learned potential PET-MAD searched, at 0 K with static nuclei. One-shot HSE06 is HSE06's energy and levels on r²SCAN+rVV10's orbitals, without self-consistency. It hasn't been checked against measurements. A search with twice the effort, from another seed, found a lower form, by over 0.02 J/m², in 3 of 34 films with an ending or moved ions that keep their phase. The largest gain was 0.09 J/m², or 8% of their mean surface energy. The records give the forms so found, but a film with no such start may have missed as much."], "members": [{"member": "HfO2", "note": "A film that we count as having left this phase is 0.24 J/m² lower in r²SCAN+rVV10. Its faces have over 11 μC/cm² of uncancelled charge. Any faces with which it leaves its phase are passed over, so its faces needn't be those that it has at other thicknesses. The bare film that its change counts from is only metastable, 0.27 J/m² over one that has left the phase, in r²SCAN+rVV10.", "r²SCAN+rVV10": -2.765, "r²SCAN": -2.707, "PBEsol": -2.439, "LDA": -2.663, "one-shot HSE06": -2.525}, {"member": "ZrO2", "note": "A film that we count as having left this phase is 0.26 J/m² lower in r²SCAN+rVV10. Its faces have over 11 μC/cm² of uncancelled charge. Any faces with which it leaves its phase are passed over, so its faces needn't be those that it has at other thicknesses. The bare film that its change counts from is only metastable, 0.24 J/m² over one that has left the phase, in r²SCAN+rVV10.", "r²SCAN+rVV10": -2.617, "r²SCAN": -2.557, "PBEsol": -2.302, "LDA": -2.58, "one-shot HSE06": -2.383}, {"member": "Hf0.5Zr0.5O2", "note": "A film that we count as having left this phase is 0.17 J/m² lower in r²SCAN+rVV10. Its faces have over 11 μC/cm² of uncancelled charge. Any faces with which it leaves its phase are passed over, so its faces needn't be those that it has at other thicknesses. The bare film that its change counts from is only metastable, 0.21 J/m² over one that has left the phase, in r²SCAN+rVV10.", "r²SCAN+rVV10": -2.732, "r²SCAN": -2.672, "PBEsol": -2.42, "LDA": -2.649, "one-shot HSE06": -2.505}], "agreement": {"margin": 0.03, "all methods": {"on_each_member's_sign": {"agree": 3, "disagree": 0}, "on_each_pair's_order": {"agree": 2, "disagree": 0, "too_close_to_tell": 1}}, "r²SCAN against r²SCAN+rVV10": {"on_each_member's_sign": {"agree": 3, "disagree": 0}, "on_each_pair's_order": {"agree": 3, "disagree": 0}, "mean_difference": 0.0593, "mean_absolute_difference_as_percent_of_the_mean_size": 2.2, "mean_absolute_difference_in_changes_between_members_as_percent_of_their_mean_size": 1.4}, "PBEsol against r²SCAN+rVV10": {"on_each_member's_sign": {"agree": 3, "disagree": 0}, "on_each_pair's_order": {"agree": 2, "disagree": 0, "too_close_to_tell": 1}, "mean_difference": 0.318, "mean_absolute_difference_as_percent_of_the_mean_size": 11.7, "mean_absolute_difference_in_changes_between_members_as_percent_of_their_mean_size": 9.5}, "LDA against r²SCAN+rVV10": {"on_each_member's_sign": {"agree": 3, "disagree": 0}, "on_each_pair's_order": {"agree": 2, "disagree": 0, "too_close_to_tell": 1}, "mean_difference": 0.074, "mean_absolute_difference_as_percent_of_the_mean_size": 2.7, "mean_absolute_difference_in_changes_between_members_as_percent_of_their_mean_size": 43.9}, "one-shot HSE06 against r²SCAN+rVV10": {"on_each_member's_sign": {"agree": 3, "disagree": 0}, "on_each_pair's_order": {"agree": 2, "disagree": 0, "too_close_to_tell": 1}, "mean_difference": 0.234, "mean_absolute_difference_as_percent_of_the_mean_size": 8.6, "mean_absolute_difference_in_changes_between_members_as_percent_of_their_mean_size": 8.8}}}, {"quantity": "the vacuum's level beside the polarisation's negative face, over that beside its positive one, in eV", "methods_and_checks": ["Single points, in VASP unless another code is named, on r²SCAN+rVV10 structures that the learned potential PET-MAD searched, at 0 K with static nuclei. One-shot HSE06 is HSE06's energy and levels on r²SCAN+rVV10's orbitals, without self-consistency. It hasn't been checked against measurements. A search with twice the effort, from another seed, found a lower form, by over 0.02 J/m², in 3 of 34 films with an ending or moved ions that keep their phase. The largest gain was 0.09 J/m², or 8% of their mean surface energy. The records give the forms so found, but a film with no such start may have missed as much."], "members": [{"member": "HfO2", "note": "A film that we count as having left this phase is 0.24 J/m² lower in r²SCAN+rVV10. Its faces have over 11 μC/cm² of uncancelled charge. Any faces with which it leaves its phase are passed over, so its faces needn't be those that it has at other thicknesses. The bare film that its change counts from is only metastable, 0.27 J/m² over one that has left the phase, in r²SCAN+rVV10.", "r²SCAN+rVV10": 1.64, "r²SCAN": 1.64, "PBEsol": 1.48, "LDA": 1.47}, {"member": "ZrO2", "note": "A film that we count as having left this phase is 0.26 J/m² lower in r²SCAN+rVV10. Its faces have over 11 μC/cm² of uncancelled charge. Any faces with which it leaves its phase are passed over, so its faces needn't be those that it has at other thicknesses. The bare film that its change counts from is only metastable, 0.24 J/m² over one that has left the phase, in r²SCAN+rVV10.", "r²SCAN+rVV10": 2.46, "r²SCAN": 2.47, "PBEsol": 2.26, "LDA": 2.27}, {"member": "Hf0.5Zr0.5O2", "note": "A film that we count as having left this phase is 0.17 J/m² lower in r²SCAN+rVV10. Its faces have over 11 μC/cm² of uncancelled charge. Any faces with which it leaves its phase are passed over, so its faces needn't be those that it has at other thicknesses. The bare film that its change counts from is only metastable, 0.21 J/m² over one that has left the phase, in r²SCAN+rVV10.", "r²SCAN+rVV10": 1.03, "r²SCAN": 1.03, "PBEsol": 0.93, "LDA": 0.94}], "agreement": {"margin": 0.05, "all methods": {"on_each_member's_sign": {"agree": 3, "disagree": 0}, "on_each_pair's_order": {"agree": 3, "disagree": 0}}, "r²SCAN against r²SCAN+rVV10": {"on_each_member's_sign": {"agree": 3, "disagree": 0}, "on_each_pair's_order": {"agree": 3, "disagree": 0}, "mean_difference": 0.00333, "mean_absolute_difference_as_percent_of_the_mean_size": 0.2, "mean_absolute_difference_in_changes_between_members_as_percent_of_their_mean_size": 0.7}, "PBEsol against r²SCAN+rVV10": {"on_each_member's_sign": {"agree": 3, "disagree": 0}, "on_each_pair's_order": {"agree": 3, "disagree": 0}, "mean_difference": -0.153, "mean_absolute_difference_as_percent_of_the_mean_size": 9.0, "mean_absolute_difference_in_changes_between_members_as_percent_of_their_mean_size": 7.0}, "LDA against r²SCAN+rVV10": {"on_each_member's_sign": {"agree": 3, "disagree": 0}, "on_each_pair's_order": {"agree": 3, "disagree": 0}, "mean_difference": -0.15, "mean_absolute_difference_as_percent_of_the_mean_size": 8.8, "mean_absolute_difference_in_changes_between_members_as_percent_of_their_mean_size": 7.0}}}, {"quantity": "the polar shift in the film's middle, as a percentage of the crystal's", "methods_and_checks": ["Single points, in VASP unless another code is named, on r²SCAN+rVV10 structures that the learned potential PET-MAD searched, at 0 K with static nuclei. One-shot HSE06 is HSE06's energy and levels on r²SCAN+rVV10's orbitals, without self-consistency. It hasn't been checked against measurements. A search with twice the effort, from another seed, found a lower form, by over 0.02 J/m², in 3 of 34 films with an ending or moved ions that keep their phase. The largest gain was 0.09 J/m², or 8% of their mean surface energy. The records give the forms so found, but a film with no such start may have missed as much."], "members": [{"member": "HfO2", "note": "A film that we count as having left this phase is 0.24 J/m² lower in r²SCAN+rVV10. Its faces have over 11 μC/cm² of uncancelled charge. Any faces with which it leaves its phase are passed over, so its faces needn't be those that it has at other thicknesses. The bare film that its change counts from is only metastable, 0.27 J/m² over one that has left the phase, in r²SCAN+rVV10.", "r²SCAN+rVV10": 53.0}, {"member": "ZrO2", "note": "A film that we count as having left this phase is 0.26 J/m² lower in r²SCAN+rVV10. Its faces have over 11 μC/cm² of uncancelled charge. Any faces with which it leaves its phase are passed over, so its faces needn't be those that it has at other thicknesses. The bare film that its change counts from is only metastable, 0.24 J/m² over one that has left the phase, in r²SCAN+rVV10.", "r²SCAN+rVV10": 54.0}, {"member": "Hf0.5Zr0.5O2", "note": "A film that we count as having left this phase is 0.17 J/m² lower in r²SCAN+rVV10. Its faces have over 11 μC/cm² of uncancelled charge. Any faces with which it leaves its phase are passed over, so its faces needn't be those that it has at other thicknesses. The bare film that its change counts from is only metastable, 0.21 J/m² over one that has left the phase, in r²SCAN+rVV10.", "r²SCAN+rVV10": 49.0}]}]}